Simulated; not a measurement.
{"formula": "Zr6NiGa2", "space_group": "P-62m", "property": "shifts of the vibrations at Γ with pressure", "method": {"name": "harmonic modes at Γ, from force constants by displacements in r²SCAN, in cells with 2% less and more volume, with the shape and atoms relaxed, in the same magnetic order", "program": "The DFT code, with our own scripts for the modes and their slopes", "known_error": "In our only test on a metal, Sb, the slope was nearly twice the measured one, while in 14 insulators without moments, half of 62 measured slopes, all under 10 cm⁻¹ per GPa, were met within 0.4."}, "notes": ["A Grüneisen parameter is −d ln ν/d ln V, and a slope is that times the frequency over the bulk modulus, both at zero pressure and 0 K.", "In our tests, two codes' Grüneisen parameters differed by up to 0.15 for lines above 170 cm⁻¹, and mostly by up to 0.4 for those from 90 to 150, and none under 90 was compared. For a line near 90 cm⁻¹ that pressure softens fast, they were −5.9 and −4.4.", "In our tests on 20 non-magnetic metals in r²SCAN, 1.5 times the k-points along each axis changed the highest line's Grüneisen parameter by 3% or less in 18, and by 10 and 14% in the other two.", "The k-points can move a metal's low modes far: in our tests a denser mesh raised one by half in one metal, and made a large imaginary one real in another."], "caution": "Some of these results are doubtful; see the notes after them.", "values": {"highest_mode_slope_cm-1_per_GPa": 3.5, "highest_mode_gruneisen_parameter": 1.8, "least_gruneisen_parameter_of_modes_from_50_cm-1": 0.1, "modes": [{"frequency_cm-1": 107, "symmetry": "E′", "allowed_in": "Raman and infrared", "gruneisen_parameter": 1.6, "slope_cm-1_per_GPa": 1.5, "kinetic_energy_and_motion": "Zr 64%, Ga 28%"}, {"frequency_cm-1": 110, "symmetry": "A2″", "allowed_in": "infrared", "gruneisen_parameter": 0.1, "slope_cm-1_per_GPa": 0.1, "kinetic_energy_and_motion": "Zr 47%, Ga 42%"}, {"frequency_cm-1": 114, "symmetry": "E″", "allowed_in": "Raman", "gruneisen_parameter": 0.7, "slope_cm-1_per_GPa": 0.7, "kinetic_energy_and_motion": "Zr 100%"}, {"frequency_cm-1": 119, "symmetry": "E′", "allowed_in": "Raman and infrared", "gruneisen_parameter": 1.0, "slope_cm-1_per_GPa": 1.1, "kinetic_energy_and_motion": "Zr 60%, Ga 23%, Ni 17%"}, {"frequency_cm-1": 123, "symmetry": "A2′", "allowed_in": "neither Raman nor infrared", "gruneisen_parameter": 1.6, "slope_cm-1_per_GPa": 1.7, "kinetic_energy_and_motion": "Zr 100%"}, {"frequency_cm-1": 126, "symmetry": "A1″", "allowed_in": "neither Raman nor infrared", "gruneisen_parameter": 1.6, "slope_cm-1_per_GPa": 1.7, "kinetic_energy_and_motion": "Ga 100%"}, {"frequency_cm-1": 134, "symmetry": "A1′", "allowed_in": "Raman", "gruneisen_parameter": 1.1, "slope_cm-1_per_GPa": 1.2, "kinetic_energy_and_motion": "Zr 100%"}, {"frequency_cm-1": 140, "symmetry": "E″", "allowed_in": "Raman", "gruneisen_parameter": 1.0, "slope_cm-1_per_GPa": 1.3, "kinetic_energy_and_motion": "Zr 100%"}, {"frequency_cm-1": 166, "symmetry": "A2″", "allowed_in": "infrared", "gruneisen_parameter": 1.6, "slope_cm-1_per_GPa": 2.4, "kinetic_energy_and_motion": "Zr 60%, Ga 39%"}, {"frequency_cm-1": 168, "symmetry": "A2′", "allowed_in": "neither Raman nor infrared", "gruneisen_parameter": 2.0, "slope_cm-1_per_GPa": 3.0, "kinetic_energy_and_motion": "Zr 100%"}, {"frequency_cm-1": 177, "symmetry": "E′", "allowed_in": "Raman and infrared", "gruneisen_parameter": 2.0, "slope_cm-1_per_GPa": 3.1, "kinetic_energy_and_motion": "Zr 88%"}, {"frequency_cm-1": 187, "symmetry": "E′", "allowed_in": "Raman and infrared", "gruneisen_parameter": 1.6, "slope_cm-1_per_GPa": 2.6, "kinetic_energy_and_motion": "Ni 38%, Ga 38%, Zr 24%"}, {"frequency_cm-1": 190, "symmetry": "A1′", "allowed_in": "Raman", "gruneisen_parameter": 1.66, "slope_cm-1_per_GPa": 2.8, "kinetic_energy_and_motion": "Zr 100%"}, {"frequency_cm-1": 198, "symmetry": "E′", "allowed_in": "Raman and infrared", "gruneisen_parameter": 1.81, "slope_cm-1_per_GPa": 3.2, "kinetic_energy_and_motion": "Zr 46%, Ni 28%, Ga 26%"}, {"frequency_cm-1": 211, "symmetry": "A2″", "allowed_in": "infrared", "gruneisen_parameter": 1.28, "slope_cm-1_per_GPa": 2.4, "kinetic_energy_and_motion": "Ni 80%, Zr 20%"}, {"frequency_cm-1": 219, "symmetry": "E′", "allowed_in": "Raman and infrared", "gruneisen_parameter": 1.8, "slope_cm-1_per_GPa": 3.5, "kinetic_energy_and_motion": "Ga 55%, Zr 45%"}], "bulk_modulus_GPa": 113, "percent_change_of_axes_for_1_percent_of_volume": {"a": 0.32, "c": 0.36}}, "structure": {"cell": {"a": 7.816, "c": 3.393}, "sites": [["Zr", "3f", 0.4053, 0, 0], ["Zr", "3g", 0.7477, 0, 0.5], ["Ni", "1a", 0, 0, 0], ["Ga", "2d", "1/3", "2/3", 0.5]], "relaxed_in": "r²SCAN", "starting_structure": "a calculated one from the Materials Project"}, "ground_state": {"method": "r²SCAN", "program": "dft", "energy_above_hull_meV_per_atom": 10, "magnetic_order": "ferromagnetic", "kind_of_order_is_decided_in_this_method": false}, "notes_on_the_results": {"notes": ["If it's really a metal, free electrons largely hide the infrared lines.", "Its harmonic spectrum, by frozen waves, has a mode of 35i cm⁻¹ at A, so the crystal may distort at 0 K, and all of this is for the undistorted structure. r²SCAN can invent an imaginary mode in a magnetic metal: in our test it gave a stable ferromagnet (hcp Co) a large one, in two programs.", "The remaining notes are on the crystal's structure and ground state.", "The magnetic order is undecided, since the lowest states are too close to rank with confidence. DFT often gives a metal weak moments that the real one lacks, so this one's may not be real."]}, "run_times": {"this_property": ["r²SCAN relaxation in a fixed cell, 7 runs (9 atoms, 735 k-points, spin-polarised): from 28 s (1 step) to 64 s (4 steps) on 16 vCPUs (AMD EPYC), summing to 4.8 min.", "r²SCAN finite-difference Γ-point phonons with their ground state, 3 runs (9 atoms, 735 k-points, spin-polarised): 10 min each on 16 vCPUs (AMD EPYC), summing to 31 min.", "Together these used 9.5 vCPU-hours."]}}